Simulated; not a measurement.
{"step": "CH4* → CH3* + H*", "face": "hexagonal MoSi₂(10-11)", "about": "Part of a network of reactions for the thermal atomic layer deposition of MoSi2 on itself. The slab was cut from the crystal at rev-vdW-DF2's lattice (a = 4.612, c = 6.600 Å), and is 6.8 Å thick, with its lowest 45% of atoms held and Si outermost. In rev-vdW-DF2 it had the lowest surface energy, by only 0.7%, of 24 endings of 6 low-index faces that aren't polar, each in its smallest cell, at chemical potentials midway between those of the film's equilibria with its two neighbouring solids. In rev-vdW-DF2's tests of this slab with Cl, CO and an adatom, a finer k-mesh than the energies' moved an energy of adsorption by up to 0.02 eV (1.5%), a wider cell (where the site was the same) by 0.02 eV (1.3%), and more held layers by 0.03 eV (2.0%), where the percentages are of those energies' mean size. The solid MoSi2 of a cycle's reactions is the usual form, against which this one's static energy is +0.028 eV an atom in rev-vdW-DF2. The film is taken to be this form of the crystal, though it may grow in another, or be amorphous.", "method": "Plane-wave PAW DFT in our DFT code. rev-vdW-DF2 made the structures and vibrations, from starts that learned potentials proposed, and r²SCAN+rVV10, optB88-vdW and RPBE are single points on those structures. optB88-vdW is close kin to rev-vdW-DF2, so their agreement shows little, and RPBE has no dispersion, so it binds large fragments too weakly. A star marks what is adsorbed. Each fragment is alone in its cell on a clean face, where a film that grows is crowded and rough. Energies are electronic, with no zero-point energy unless they say so. The slab is Mo18Si42, with its lowest 27 atoms held, in a cell of 1.07 nm² by 25 Å, with a dipole correction. Its k-mesh is 2×2 shifted for structures and 3×3 for energies, which are extrapolated from a Gaussian smearing of 0.2 eV. Each energy had a search for lower electronic states. rev-vdW-DF2's also tested for a magnet, and the other methods have spin only where it found one. Wavenumbers are with the slab held still, so by the reduced mass the stretch of a bond to one of its atoms is too low, by up to about half where that atom is much the lighter. Reactants and products are each at their lowest found, and apart, from runs that aren't among those timed here. Free molecules and solids were relaxed in rev-vdW-DF2 too, in cells and meshes of their own, and each method has one cutoff for them and the slab. Atoms count as bonded within 1.22 times the sum of their covalent radii plus 0.1 Å, and hollows of different stacking aren't told apart.", "search": "The learned potential PET-MAD began 18 scans and 40 guesses with the bonds half made, and refined the lowest, which it also tried at 24 other places. Another learned potential climbed from 32 copies of the lowest tops. DFT tried 3 of the lowest paths, and a lower one may exist. Moves between sites and conformers are taken to be faster than the step. One calculator jumped between all these structures, which is the likely cause of any warning on its trajectory's energy.", "known_errors": ["Against 15 barriers of small molecules on Ru, Rh, Ir and NiAl, derived from measurements (three are those of functionals that match molecular beams, one of them RPBE), the mean absolute error was 0.41 eV (46% of the mean size) in rev-vdW-DF2, 0.50 (55%) in r²SCAN+rVV10, 0.35 (39%) in optB88-vdW and 0.16 (18%) in RPBE. On average rev-vdW-DF2 put the 7 from the gas 0.56 eV (77%) too low, the 5 splittings on the surface 0.29 eV (31%) too low and the 3 recombinations 0.28 eV (22%) too high. In rev-vdW-DF2, 29 differences between them of over 0.2 eV (0.87 on average) were 58% off, and 86% had the right sign. So rev-vdW-DF2 missed our pass mark (0.2 eV and 25%, with differences under 50% off and 85% right in sign). RPBE met it. Trends between faces are barely tested. No measured case had a halogen, a precursor or a large ligand, or was on Mo or a silicide.", "A random 162 steps were searched again on PET-MAD alone, about three times as hard and from another seed. In rev-vdW-DF2 its top was over 0.1 eV lower (about 14% of a typical barrier) in 24, and that much higher in 11. Only 10 of the lower ones were converged saddles that lead to the products, and those were at most 0.5 eV lower.", "As a test of the program alone, VASP made r²SCAN+rVV10 single points on the same structures for 1099 steps of smaller fragments without spin. Its barriers differed from our DFT code's by a mean 0.004 eV (0.6% of their mean size), and by at most 0.03."], "outcome": "The top is a saddle that was converged on DFT's forces, with a negative curvature along its mode. DFT relaxations from its two sides gave the structures before and after it. Those could stop at 0.05 eV/Å, so either may be a shelf and no true minimum.", "top_above_the_reactants_eV": {"rev-vdW-DF2": 1.45, "r²SCAN+rVV10": 1.47, "optB88-vdW": 1.54, "RPBE": 1.78, "range": "0.33 eV, 21% of their mean size (0.09 eV without RPBE)"}, "top_above_the_free_molecule_eV": {"rev-vdW-DF2": 1.29, "r²SCAN+rVV10": 1.31, "optB88-vdW": 1.34, "RPBE": 1.84, "range": "0.55 eV, 38% of their mean size (0.05 eV without RPBE)", "signs": "agree"}, "reaction_energy_eV": {"rev-vdW-DF2": -0.31, "r²SCAN+rVV10": -0.51, "optB88-vdW": -0.26, "RPBE": -0.06, "range": "0.45 eV, 158% of their mean size (0.25 eV without RPBE)", "signs": "agree"}, "rates": {"about": "By transition-state theory, at kT/h over the highest in free energy of the top and the two sides, with no tunnelling, diffusion or count of equivalent paths. Where two fragments meet, a constant is per site, and is to be multiplied by both coverages. The adsorbate's atoms vibrate harmonically on a rigid slab, with imaginary modes and those under 50 cm⁻¹ raised to that, which understates the entropy of what is loosely bound.", "°C": [200, 300, 400], "forward": {"rev-vdW-DF2_zero_point_change_to_the_top_eV": -0.12, "rev-vdW-DF2_prefactor_over_the_top_at_300_°C_per_s": "1.1e+10", "log10_rate_constant_per_s": {"rev-vdW-DF2": [-4.1, -1.7, 0.0], "r²SCAN+rVV10": [-4.4, -1.9, -0.2], "optB88-vdW": [-5.1, -2.5, -0.6], "RPBE": [-7.6, -4.6, -2.4], "range": [3.5, 2.9, 2.4], "range_without_RPBE": [1.0, 0.8, 0.6]}}, "backward": {"rev-vdW-DF2_zero_point_change_to_the_top_eV": -0.05, "rev-vdW-DF2_prefactor_over_the_top_at_300_°C_per_s": "5.4e+12", "log10_rate_constant_per_s": {"rev-vdW-DF2": [-5.6, -2.3, 0.0], "r²SCAN+rVV10": [-7.9, -4.3, -1.7], "optB88-vdW": [-6.0, -2.7, -0.3], "RPBE": [-6.4, -3.0, -0.6], "range": [2.3, 2.0, 1.7], "range_without_RPBE": [2.3, 2.0, 1.7]}}, "from_the_gas": {"about": "Of an ideal gas that is trapped at every collision, and then either leaves or takes this step, on 15 sites a nm².", "collisions_per_site_and_s_at_10_Pa": [20000.0, 18000.0, 17000.0], "log10_chance_per_collision": {"rev-vdW-DF2": [-15.3, -13.0, -11.3], "r²SCAN+rVV10": [-15.5, -13.2, -11.5], "optB88-vdW": [-15.9, -13.5, -11.7], "RPBE": [-21.2, -17.8, -15.5], "range": [5.9, 4.8, 4.2], "range_without_RPBE": [0.6, 0.5, 0.4]}}}, "in_rev-vdW-DF2": {"apart": {"CH4*": "no bond to the slab", "CH3*": "C to 1 Si", "H*": "H to 1 Mo and 1 Si"}, "along_the_path": {"before": {"eV_against_the_top_on_the_structures_mesh": -1.41, "parting_C1–H4_Å": 1.1, "bonded": "no bond to the slab"}, "top": {"eV_against_the_top_on_the_structures_mesh": 0.0, "parting_C1–H4_Å": 1.56, "bonded": "C to 1 Mo; H to 1 Mo and 1 Si"}, "after": {"eV_against_the_top_on_the_structures_mesh": -1.72, "parting_C1–H4_Å": 3.81, "bonded": "C to 1 Si; H to 1 Mo and 1 Si"}}, "at_the_top": {"bonds_to_the_slab_Å": {"C1–Mo(s)": [2.57], "H4–Si(s)": [1.79], "H4–Mo(s)": [1.88]}, "own_bonds_Å": {"C1–H2": 1.1, "C1–H3": 1.1, "C1–H5": 1.1}, "bader_charge_e": -0.43, "bader_charges_e": {"C1": -0.24, "H2": 0.03, "H3": 0.01, "H4": -0.25, "H5": 0.02}, "work_function_eV": {"clean": 5.07, "with_it": 4.8}, "d_band_centre_of_the_bonded_atoms_when_clean_eV": -0.1, "largest_move_of_a_slab_atom_Å": 0.33, "wavenumbers_cm-1": "813i 108 235 255 314 496 856 861 1148 1389 1409 1465 2914 2998 3040", "structure_Å": "C1 0.00 0.00 1.43; H2 -0.71 0.58 2.03; H3 1.01 0.41 1.59; H4 -1.13 -0.42 0.45; H5 0.00 -1.06 1.74; Mo(s) -0.38 0.37 -1.08; Si(s) -2.74 -1.05 0.00"}}, "notes": ["No barrier was sought between the gas and its adsorbed state."], "run_times": ["a search for a fragment's poses with the learned potential PET-MAD (65 atoms): 152 s on 16 vCPUs (Intel Xeon).", "a search for a step's saddles with the learned potential PET-MAD (65 atoms): 1,044 s on 16 vCPUs (Intel Xeon).", "rev-vdW-DF2 search for a saddle and its ends in our DFT code, with the learned potential PET-MAD choosing the steps (65 atoms): 983 s on 16 vCPUs (Intel Xeon).", "rev-vdW-DF2 relaxation of a slab in our DFT code (60 atoms): 35 s on 16 vCPUs (Intel Xeon).", "rev-vdW-DF2 single point on a slab in our DFT code, with a search for lower electronic states, 3 runs (60 to 65 atoms): 21 to 235 s each on 16 vCPUs (AMD EPYC, Intel Xeon).", "r²SCAN+rVV10 single point on a slab in our DFT code, with a search for lower electronic states, 2 runs (60 to 65 atoms): 94 s each on 16 vCPUs (AMD EPYC, Intel Xeon).", "optB88-vdW single point on a slab in our DFT code, with a search for lower electronic states, 2 runs (60 to 65 atoms): 38 to 43 s each on 16 vCPUs (Intel Xeon).", "RPBE single point on a slab in our DFT code, with a search for lower electronic states, 2 runs (60 to 65 atoms): 33 to 34 s each on 16 vCPUs (Intel Xeon).", "searches for saddles and their ends with a learned potential, and not DFT (65 atoms): 19 s on one shared H100.", "rev-vdW-DF2 force constants of an adsorbate by finite differences in our DFT code (65 atoms): 606 s on 16 vCPUs (Intel Xeon)."]}